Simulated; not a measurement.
{"formula": "Sr2Cu3O2Se2", "space_group": "I4/mmm", "property": "electric field gradients and quadrupole couplings", "method": {"name": "r²SCAN", "program": "dft", "known_error": "In our tests on 74 crystals, none a known magnet or with a U, 83 quadrupole couplings lay typically 10% from the measured ones, but small ones can be far off, and in four salts with nearly degenerate d orbitals Fe's Mössbauer splittings were mostly 1.6 to 3 times too large."}, "notes": ["The gradients are for atoms at rest. Vzz is the tensor's principal value of largest size. A coupling is the size of eQVzz/h, for the isotope's tabulated quadrupole moment Q (Stone, IAEA, INDC(NDS)-0833, 2021). A site's number counts its element's sites in the structure's order.", "The gradients are those of the magnetic state, whose order, uneven filling of the orbitals or slight distortion can give a site a gradient or an asymmetry that the structure's symmetry forbids. Where it makes a site's atoms differ, the largest is given. An NQR line leaves out the hyperfine field of that order, which would split it."], "caution": "Some of these results are doubtful; see the notes after them.", "structure": {"cell": {"a": 3.968, "c": 19.05}, "sites": [["Sr", "4e", 0, 0, 0.4133], ["Cu", "2a", 0, 0, 0], ["Cu", "4d", 0, 0.5, 0.25], ["O", "4c", 0, 0.5, 0], ["Se", "4e", 0, 0, 0.1706]], "relaxed_in": "r²SCAN", "starting_structure": "a calculated one from the Alexandria database"}, "values": {"sites": {"Sr": {"Vzz_1e21_V_per_m2": -0.55, "asymmetry": 0.0, "isotope": "87Sr", "quadrupole_coupling_size_MHz": 4.02, "highest_NQR_line_MHz": 0.67}, "Cu1": {"Vzz_1e21_V_per_m2": -3.45, "asymmetry": 0.0, "Vzz_axis": "along c", "isotope": "63Cu", "quadrupole_coupling_size_MHz": 18.3, "highest_NQR_line_MHz": 9.17}, "Cu2": {"Vzz_1e21_V_per_m2": 0.1, "asymmetry": 0.24, "Vzz_axis": "along c", "isotope": "63Cu", "quadrupole_coupling_size_MHz": 0.522, "highest_NQR_line_MHz": 0.263}, "O": {"Vzz_1e21_V_per_m2": 10.7, "asymmetry": 0.36, "isotope": "17O", "quadrupole_coupling_size_MHz": 6.6, "highest_NQR_line_MHz": 1.93}, "Se": {"Vzz_1e21_V_per_m2": 3.78, "asymmetry": 0.02}}}, "ground_state": {"method": "r²SCAN", "program": "dft", "energy_above_hull_meV_per_atom": 0, "magnetic_order": "antiferromagnetic"}, "notes_on_the_results": {"notes": ["At Cu2, a coarser mesh of k-points changes the gradient by 17%.", "By Löwdin's projections, Cu1's d orbitals hold 9.40 electrons, and dxy + dx²−y² − (dxz + dyz)/2 − dz² is −0.43, with z along the axis of Vzz; Cu2's d orbitals hold 9.84 electrons, and dxy + dx²−y² − (dxz + dyz)/2 − dz² is +0.01, with z along the axis of Vzz. These counts move charge from anions to cations, so they compare only between sites with like neighbours, and to about 0.03 electron. A positive imbalance makes Vzz more positive, but uneven p orbitals, which aren't counted, often outweigh it.", "At Sr, O and Se, a coarser mesh of k-points may change the gradient by up to a quarter, or by 0.04 × 10²¹ V/m² where it is small.", "The remaining notes are on the crystal's structure and ground state.", "Only some starts reach its moments, and DFT often gives such a metal moments that the real one lacks, so this one's may not be real."]}, "run_times": {"this_property": ["r²SCAN single point with electric field gradients, 2 runs (18 atoms, spin-polarised): 1.7 min (336 k-points) and 2.6 min (720 k-points) on 16 vCPUs.", "r²SCAN single point (18 atoms, 336 k-points, spin-polarised): 90 s on 16 vCPUs (AMD EPYC).", "Together these used 93 vCPU-minutes."]}}